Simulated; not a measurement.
{"formula": "Au3O4", "space_group": "P2_1/c", "property": "relaxed structure and formation energy", "method": {"name": "r²SCAN", "program": "our DFT code", "known_error": "On oxides and halides in our tests, it missed measured formation enthalpies by 0.07 eV per atom and volumes by 1% on average. Its competing phases and elements may have used any of our builds. Put on one zero, their energies agreed within 0.13 meV per atom in nine of ten, but about one magnetic run in fifty ended in another state."}, "notes": ["A learned potential took the relaxation's first steps, and DFT finished it. No distortion of lower symmetry was looked for, except any that an order of spins or orbitals brings, so the crystal may be unstable against one.", "The values with spin–orbit coupling rest on a further run, with no atom moved and the spins started along c. All the others leave it out. In our tests on six compounds, our DFT code and VASP differed by 0.01 eV per atom on average in the coupling's effect on the formation energy.", "The hull is built from a list of measured and predicted phases of these elements, in the same method. Most of those were relaxed by a learned potential and then loosely by DFT, which in a few left the potential's cell as it was.", "In our tests the cohesive energies of 22 transition metals missed by 0.4 eV per atom on average, and a compound carries its elements' errors in proportion.", "The states at the Fermi level are averaged over about 0.1 eV.", "A label such as Au1 counts that element's sites, in the structure's order.", "The formation energy is relative to fcc Au and O₂ molecules.", "Our list of phases has no other structure of this formula, so none was compared.", "Without a U, r²SCAN can turn an insulating oxide or halide with moments into a metal.", "r²SCAN can give a metal moments that are too large, or that the real one lacks, and can choose the wrong order."], "caution": "Some of these results are doubtful; see the notes after them.", "structure": {"cell": {"a": 3.938, "b": 9.097, "c": 5.691, "beta": 106.13}, "sites": [["Au", "2a", 0, 0, 0], ["Au", "4e", 0.283, 0.1374, 0.5524], ["O", "4e", 0.0629, 0.19, 0.8318], ["O", "4e", 0.4485, 0.0456, 0.2704]], "relaxed_in": "r²SCAN", "before_relaxation": {"source": "a guess, made by putting other elements into another crystal's structure, and relaxing or resizing it with learned potentials", "space_group": "P2_1/c", "cell": {"a": 3.947, "b": 9.029, "c": 5.675, "beta": 104.75}, "sites": [["Au", "2a", 0, 0, 0], ["Au", "4e", 0.2903, 0.1369, 0.551], ["O", "4e", 0.068, 0.1935, 0.8299], ["O", "4e", 0.4496, 0.0445, 0.2653]]}}, "values": {"formation_energy_eV_per_atom": -0.087, "energy_above_hull_meV_per_atom": 50, "cohesive_energy_eV_per_atom": 3.18, "band_gap_eV": 0.0, "states_at_fermi_level_per_eV_per_atom": 0.37, "unenhanced_sommerfeld_coefficient_mJ_per_K2_per_mol_of_atoms": 0.87, "density_g_per_cm3": 11.11, "volume_Å3_per_atom": 13.99, "magnetic_order": "ferromagnetic", "kind_of_order_is_decided_in_this_method": false, "net_moment_μB_per_formula_unit": 0.57, "formation_energy_with_spin_orbit_eV_per_atom": -0.113, "band_gap_with_spin_orbit_eV": 0.0, "states_at_fermi_level_with_spin_orbit_per_eV_per_atom": 0.38, "dimensions_of_bonding": 3, "is_polar": false, "nearest_neighbours_Å": {"Au–O": 2.02}, "neighbours": {"Au1": "4 O (2 at 2.02 and 2 at 2.04 Å) [AuO₄ square]", "Au2": "4 O (1 at 2.05, 2 at 2.07 and 1 at 2.08 Å) [AuO₄ square, angles 80 to 96°]", "O1": "3 Au (1 at 2.02, 1 at 2.05 and 1 at 2.07 Å)", "O2": "3 Au (1 at 2.04, 1 at 2.07 and 1 at 2.08 Å)"}, "shortest_distances_of_other_pairs_Å": {"Au–Au": 3.18}, "lowest_mixture_of_other_formulas": [{"formula": "Au2O3", "space_group": "Fdd2", "share_of_atoms": 0.952, "formation_energy_eV_per_atom": -0.144, "structure_is_from": "the Materials Project"}, {"formula": "Au", "share_of_atoms": 0.048}], "energy_above_that_mixture_meV_per_atom": 50}, "notes_on_the_results": {"notes": ["Through its 4 O, Au1 shares corners with 8 Au (Au–O–Au 106 to 117°). Through its 4 O, Au2 shares an edge with 1 Au, and corners with 6 Au (Au–O–Au 106 to 117°).", "The relaxed crystal is itself among the listed phases, one built by analogy with a form of Ag₃O₄.", "The magnetic order is undecided, since the lowest states are too close to rank with confidence."]}, "run_times": {"relaxation_and_ground_state": ["The learned potential PET-MAD, first guess at the structure, which DFT may not use (14 atoms): 20 s on 4 vCPUs (AMD EPYC).", "Our DFT code, r²SCAN single point, 2 runs (14 atoms): 13 s (108 k-points, light settings) and 17 s (48 k-points, spin-polarised) on 4 vCPUs (AMD EPYC).", "Our DFT code, r²SCAN single point, 9 runs: from 8 s to 31 s (both of those: 14 atoms, 108 k-points, spin-polarised, light settings) on 16 vCPUs (AMD EPYC), summing to 2.7 min.", "Our DFT code, r²SCAN relaxation, 2 runs (14 atoms, 210 k-points): 19 s (5 steps) and 32 s (spin-polarised, 6 steps) on 16 vCPUs (AMD EPYC).", "Our DFT code, r²SCAN single point with band energies (14 atoms, 462 k-points, bands at 345 k-points, spin-polarised): 58 s on 16 vCPUs (AMD EPYC).", "Our DFT code, r²SCAN single point with density of states (14 atoms, 108 k-points, 864-point k-mesh for the density of states, spin-polarised): 27 s on 16 vCPUs (AMD EPYC).", "Our DFT code, r²SCAN+SOC single point with density of states (14 atoms, 108 k-points, 864-point k-mesh for the density of states): 5.5 min on 16 vCPUs (AMD EPYC).", "Together these used 2.8 vCPU-hours."]}}